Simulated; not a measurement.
{"material": "amorphous SiO₂/largely crystalline HfO₂ with an oxide layer of 50% Li and 50% U", "family": "dipole layers between amorphous silica and largely crystalline hafnia", "design": {"dopant": "Li", "codopant": "U", "share": 50}, "added_cations_1e14_per_cm2": {"Li": 3.63, "U": 3.63}, "method": "Learned potentials made this structure. NEP89 quenched the two films, and PET-MAD relaxed them, and then, with every mass set to 25 u, melted the middle of the stack at 5000 K, held it at 3200 K for 4.5 ps, cooled it to 1400 K in 9 ps and then to 100 K, and relaxed it. r²SCAN at 500 eV (PAW, Γ point, dipole correction) then relaxed it for up to 12 steps, towards 0.12 eV/Å. Atoms tagged 0 stayed where the potentials put them, and those tagged 2 moved as one body. The undoped stacks' and crystalline oxides' values were calculated beforehand in the DFT code, with the same PAW files. A threshold shift is the vacuum step of a blank, which is the same stack with a layer of HfO₂, less this stack's.", "check_against_measurements": "This method missed its check: for six elements, differences between mean shifts were 0.32 V off, where 0.25 was allowed and predicting no change gives 0.44. That supports a large change's direction, and not its size. The other quantities are unchecked. No measured shift was compared for Li. No measured shift was compared for U.", "limits": "There is no silicon channel, gate metal or fixed charge, and the layer was put at the interface by hand. The potentials have no explicit long-range electrostatics. PET-MAD's energies favour large dipoles more than r²SCAN's do, so it probably exaggerates differences between layers. The slab's free faces can set its gap. The melt's height is fixed by an assumed volume for each oxide, which the added thickness mostly repeats.", "note": "This is one small glass. Its step scatters from glass to glass by 0.6 to 1.2 V, depending on the layer, so only the mean of many is a prediction. A state's shares are as the DFT code divides it among the atoms, and another division would give other shares.", "zero_of_the_shifts": "The blank only adds HfO₂ to HfO₂, which should shift nothing, yet its vacuum step lies 0.26 ± 0.05 V from that of the stack with no layer, for an unknown cause. So the zero of these shifts is unsure by about that much, and those from the blank were mostly more negative than the measured ones.", "threshold_shift_of_all_cells_V": {"mean": -0.603, "standard_error": 0.077, "cells": 122, "mean_from_the_stack_with_no_layer": -0.338}, "r2SCAN": {"vacuum_step_hafnia_less_silica_eV": -2.19, "slab_gap_eV": 0.623, "highest_filled_state_shares": {"Si": 0.05, "O": 0.94, "Hf": 0.0, "U": 0.01, "Li": 0.0}, "lowest_empty_state_shares": {"Si": 0.0, "O": 0.1, "Hf": 0.0, "U": 0.89, "Li": 0.0}, "threshold_shift_V": 0.664, "largest_force_left_eV_per_angstrom": 0.373, "dopants": {"Li": {"effective_coordination_number": 3.14, "oxygen_bond_angstrom": 1.922, "share_of_its_oxygens_on_Si": 0.31, "share_of_its_oxygens_on_Hf": 0.77}, "U": {"effective_coordination_number": 5.13, "oxygen_bond_angstrom": 2.053, "share_of_its_oxygens_on_Si": 0.29, "share_of_its_oxygens_on_Hf": 0.35}}, "Si_O_Si_bridges": 43, "oxygens_on_one_Si": 11, "O_O_bonds": 0}, "structure_from_the_learned_potentials": {"cell_angstrom": [10.5, 10.5, 29.0], "elements": "Si Si O O Si O Si O Si Si O O O O O O Si O O Si O O Si O O O O O Si O O O O Si O O Si Si O O Si O Si Si O O Si Si O O O O O O Si O O O O O O O Si O O Si O Si Si O O Si O O O Hf Hf O Hf Hf O Hf Hf O O O O O O Hf O O O O O O O O O Hf Hf O O O Hf Hf O O O Hf O O O O Hf O Hf O O Hf Hf O Hf Hf Hf Hf O O O O O Hf O Hf O O O O O Hf O O O Hf U O O O O O U U O U O O O O Li O O O Li O Li Li", "tags": "1010111100011110001000011011000000011001111000111010100111000110000100011122122211121221221112212221211211121222212111221211212111222211212111221111111111111111111111", "positions_angstrom": [[9.978, 1.496, 12.163], [3.743, 7.962, 6.15], [8.955, 8.089, 17.785], [6.683, 7.696, 8.045], [2.598, 7.701, 13.114], [1.27, 7.779, 9.497], [7.062, 1.153, 11.686], [2.708, 5.614, 9.217], [7.82, 4.75, 7.203], [2.595, 2.684, 7.479], [5.491, 1.182, 6.316], [1.308, 8.48, 12.454], [2.039, 5.708, 16.493], [4.32, 1.09, 14.37], [6.692, 0.083, 10.588], [7.615, 5.301, 8.721], [2.109, 6.927, 8.459], [10.08, 1.79, 8.316], [5.972, 6.821, 10.436], [6.416, 6.373, 8.929], [4.412, 10.348, 8.278], [3.906, 3.559, 7.798], [4.159, 0.345, 6.742], [5.894, 7.858, 18.037], [6.066, 8.283, 12.582], [9.396, 4.462, 7.04], [4.51, 3.972, 10.292], [4.251, 1.269, 10.436], [6.806, 7.455, 6.433], [1.114, 6.364, 7.327], [6.284, 1.548, 8.813], [2.072, 2.208, 8.916], [2.573, 7.153, 5.298], [4.028, 4.717, 8.919], [5.128, 5.672, 8.266], [10.104, 10.448, 12.608], [0.023, 8.782, 9.296], [6.64, 1.864, 7.247], [7.368, 5.939, 6.178], [8.548, 9.241, 20.037], [1.022, 6.006, 15.22], [3.227, 2.844, 12.293], [10.262, 8.879, 12.212], [9.496, 8.738, 6.505], [3.752, 9.564, 5.85], [1.523, 3.654, 6.806], [9.874, 8.388, 16.428], [0.75, 1.365, 9.348], [3.689, 7.344, 11.939], [0.493, 5.216, 5.11], [3.391, 8.561, 14.241], [6.892, 3.44, 6.97], [4.754, 9.217, 10.36], [9.544, 8.254, 8.066], [1.056, 6.641, 5.735], [9.729, 8.712, 10.688], [0.74, 10.248, 9.21], [7.15, 0.293, 13.107], [3.296, 7.754, 7.714], [2.926, 1.389, 6.589], [8.011, 1.134, 6.85], [9.152, 8.057, 13.063], [4.414, 2.639, 11.259], [10.473, 7.84, 5.553], [5.292, 7.533, 5.817], [9.605, 1.288, 6.822], [10.063, 10.273, 6.44], [5.273, 0.258, 9.637], [0.107, 3.94, 6.102], [7.954, 8.522, 5.963], [10.096, 2.412, 5.713], [5.092, 7.957, 11.262], [3.121, 3.718, 18.403], [0.608, 2.359, 20.177], [1.927, 4.054, 22.073], [8.646, 0.553, 23.455], [7.218, 2.264, 18.009], [4.645, 7.559, 21.88], [3.4, 0.555, 23.464], [6.06, 2.305, 22.354], [5.912, 9.282, 20.236], [1.79, 5.62, 18.525], [7.254, 9.338, 18.513], [9.897, 4.057, 21.869], [0.586, 5.729, 20.27], [9.896, 0.556, 21.873], [4.696, 2.309, 23.831], [1.002, 7.472, 18.489], [4.645, 0.559, 21.877], [0.813, 5.805, 22.355], [0.502, 1.828, 10.903], [8.452, 0.447, 18.015], [5.23, 2.275, 20.218], [9.894, 7.556, 21.87], [1.926, 7.557, 22.075], [8.515, 1.849, 11.57], [9.944, 2.308, 23.829], [7.504, 9.306, 23.879], [7.503, 5.801, 23.884], [9.836, 7.528, 19.719], [6.06, 9.305, 22.357], [10.431, 2.418, 13.394], [5.925, 2.308, 12.037], [2.253, 2.306, 23.89], [9.583, 4.097, 19.785], [9.606, 0.572, 19.811], [5.857, 5.922, 20.276], [2.254, 9.306, 23.889], [0.594, 9.317, 20.21], [3.398, 7.556, 23.466], [7.175, 0.555, 22.063], [4.646, 4.063, 21.879], [1.925, 0.556, 22.076], [0.619, 2.046, 16.396], [0.813, 2.305, 22.358], [6.595, 3.94, 18.855], [4.706, 7.575, 19.732], [5.632, 2.483, 16.678], [9.945, 9.302, 23.829], [8.649, 7.552, 23.456], [1.517, 2.308, 18.22], [7.502, 2.303, 23.878], [4.556, 0.421, 19.71], [1.8, 9.438, 18.432], [0.812, 9.305, 22.358], [9.793, 3.023, 15.354], [7.176, 4.055, 22.064], [8.68, 5.861, 19.493], [5.407, 3.71, 14.514], [6.012, 9.747, 15.313], [7.172, 7.553, 22.071], [3.398, 4.055, 23.466], [9.944, 5.803, 23.826], [8.648, 4.053, 23.454], [5.975, 0.425, 18.31], [8.507, 2.336, 19.796], [4.695, 5.806, 23.841], [0.509, 0.556, 18.438], [2.252, 5.806, 23.886], [4.821, 4.222, 19.666], [3.381, 9.115, 19.76], [10.382, 7.071, 15.674], [4.697, 9.308, 23.835], [6.058, 5.803, 22.362], [4.196, 4.261, 16.176], [0.144, 4.698, 14.926], [6.619, 7.331, 15.088], [4.27, 6.247, 15.15], [3.426, 6.007, 19.579], [0.631, 9.344, 16.694], [6.004, 1.727, 14.626], [7.426, 8.825, 13.992], [2.979, 0.852, 18.517], [4.708, 7.994, 15.847], [3.342, 8.579, 17.129], [8.823, 9.266, 15.512], [8.619, 3.208, 17.008], [1.856, 6.432, 13.882], [7.021, 5.768, 18.589], [5.094, 5.334, 17.425], [0.436, 4.112, 18.271], [7.863, 2.161, 14.806], [1.53, 3.312, 11.944], [2.912, 3.197, 15.433], [2.787, 2.051, 13.863], [10.092, 0.428, 16.807]]}, "structure_after_r2SCAN": {"cell_angstrom": [10.5, 10.5, 29.0], "elements": "Si Si O O Si O Si O Si Si O O O O O O Si O O Si O O Si O O O O O Si O O O O Si O O Si Si O O Si O Si Si O O Si Si O O O O O O Si O O O O O O O Si O O Si O Si Si O O Si O O O Hf Hf O Hf Hf O Hf Hf O O O O O O Hf O O O O O O O O O Hf Hf O O O Hf Hf O O O Hf O O O O Hf O Hf O O Hf Hf O Hf Hf Hf Hf O O O O O Hf O Hf O O O O O Hf O O O Hf U O O O O O U U O U O O O O Li O O O Li O Li Li", "tags": "1010111100011110001000011011000000011001111000111010100111000110000100011122122211121221221112212221211211121222212111221211212111222211212111221111111111111111111111", "positions_angstrom": [[9.941, 1.636, 12.066], [3.743, 7.962, 6.15], [9.242, 8.664, 17.584], [6.683, 7.696, 8.045], [2.761, 8.011, 13.122], [1.266, 7.759, 9.515], [7.064, 1.304, 11.632], [2.714, 5.617, 9.224], [7.82, 4.75, 7.203], [2.595, 2.684, 7.479], [5.491, 1.182, 6.316], [1.484, 8.874, 12.498], [2.287, 6.105, 16.227], [4.362, 1.247, 14.473], [6.715, 0.169, 10.614], [7.615, 5.301, 8.721], [2.109, 6.927, 8.459], [10.08, 1.79, 8.316], [6.029, 6.828, 10.456], [6.416, 6.373, 8.929], [4.412, 10.348, 8.278], [3.906, 3.559, 7.798], [4.159, 0.345, 6.742], [6.289, 8.376, 17.796], [6.295, 8.413, 12.52], [9.396, 4.462, 7.04], [4.504, 3.989, 10.296], [4.267, 1.279, 10.456], [6.806, 7.455, 6.433], [1.114, 6.364, 7.327], [6.284, 1.548, 8.813], [2.072, 2.208, 8.916], [2.573, 7.153, 5.298], [4.028, 4.717, 8.919], [5.128, 5.672, 8.266], [9.99, 10.611, 12.637], [0.065, 8.801, 9.257], [6.64, 1.864, 7.247], [7.368, 5.939, 6.178], [8.828, 9.857, 19.796], [1.157, 6.353, 15.055], [3.182, 2.864, 12.289], [10.402, 9.082, 12.208], [9.496, 8.738, 6.505], [3.752, 9.564, 5.85], [1.523, 3.654, 6.806], [10.183, 8.869, 16.24], [0.773, 1.331, 9.29], [3.847, 7.589, 11.996], [0.493, 5.216, 5.11], [3.54, 8.733, 14.382], [6.892, 3.44, 6.97], [4.891, 9.245, 10.301], [9.544, 8.254, 8.066], [1.056, 6.641, 5.735], [9.849, 8.88, 10.698], [0.832, 10.229, 9.077], [7.188, 0.516, 13.096], [3.296, 7.754, 7.714], [2.926, 1.389, 6.589], [8.011, 1.134, 6.85], [9.345, 8.168, 13.062], [4.366, 2.667, 11.252], [10.473, 7.84, 5.553], [5.292, 7.533, 5.817], [9.605, 1.288, 6.822], [10.063, 10.273, 6.44], [5.296, 0.295, 9.614], [0.107, 3.94, 6.102], [7.954, 8.522, 5.963], [10.096, 2.412, 5.713], [5.252, 8.041, 11.249], [3.416, 4.324, 18.192], [0.818, 2.935, 19.926], [2.192, 4.672, 21.791], [8.911, 1.171, 23.173], [7.377, 2.878, 17.886], [4.91, 8.177, 21.598], [3.664, 1.173, 23.183], [6.325, 2.923, 22.072], [6.153, 9.89, 19.924], [2.088, 6.184, 18.311], [7.551, 9.94, 18.282], [10.162, 4.676, 21.587], [0.869, 6.282, 19.994], [10.161, 1.174, 21.591], [4.96, 2.927, 23.549], [1.263, 8.026, 18.26], [4.91, 1.177, 21.595], [1.078, 6.423, 22.073], [0.514, 1.768, 10.841], [8.725, 1.056, 17.78], [5.619, 2.887, 19.877], [10.159, 8.175, 21.588], [2.191, 8.175, 21.793], [8.499, 2.01, 11.442], [10.209, 2.926, 23.547], [7.769, 9.924, 23.597], [7.768, 6.419, 23.602], [10.088, 8.098, 19.468], [6.325, 9.923, 22.075], [10.4, 2.688, 13.179], [5.897, 2.413, 12.042], [2.518, 2.924, 23.608], [9.928, 4.65, 19.516], [9.932, 1.23, 19.521], [6.1, 6.584, 19.987], [2.519, 9.924, 23.607], [0.857, 9.938, 19.916], [3.663, 8.174, 23.184], [7.44, 1.173, 21.781], [4.91, 4.681, 21.597], [2.19, 1.174, 21.794], [0.583, 2.483, 16.027], [1.078, 2.923, 22.076], [6.689, 4.675, 18.387], [4.888, 8.201, 19.392], [5.818, 3.08, 16.405], [10.21, 9.92, 23.547], [8.914, 8.17, 23.174], [1.839, 2.872, 17.63], [7.767, 2.921, 23.596], [4.816, 1.04, 19.426], [2.087, 10.008, 18.235], [1.077, 9.923, 22.076], [9.763, 3.46, 15.058], [7.441, 4.674, 21.782], [8.978, 6.416, 19.24], [4.964, 3.877, 14.229], [6.208, 9.912, 15.215], [7.437, 8.171, 21.789], [3.663, 4.673, 23.184], [10.209, 6.421, 23.544], [8.913, 4.671, 23.172], [6.225, 1.009, 17.988], [8.72, 2.987, 19.526], [4.96, 6.424, 23.559], [0.834, 1.166, 18.129], [2.517, 6.424, 23.604], [5.045, 4.882, 19.44], [3.616, 9.797, 19.638], [10.609, 7.471, 15.579], [4.962, 9.926, 23.553], [6.323, 6.421, 22.08], [4.355, 4.699, 15.933], [0.244, 5.082, 14.729], [6.952, 7.569, 15.1], [4.635, 6.468, 14.775], [3.63, 6.584, 19.489], [0.937, 9.841, 16.442], [6.016, 1.953, 14.538], [7.649, 9.057, 13.9], [3.283, 1.407, 18.18], [5.009, 8.111, 15.844], [3.736, 8.736, 17.324], [9.088, 9.695, 15.301], [8.684, 3.736, 16.714], [1.976, 6.706, 13.709], [7.303, 6.456, 18.398], [4.97, 6.199, 17.158], [0.751, 4.633, 17.968], [7.758, 2.648, 14.495], [1.492, 3.288, 11.83], [2.919, 3.33, 15.847], [2.876, 2.426, 14.048], [10.3, 0.894, 16.562]]}, "run_times": ["melt and quench of 2 cells with the learned potential PET-MAD, 64 runs (166 atoms): 2,204 to 5,526 s each on 4 vCPUs (AMD EPYC, Intel Xeon).", "r²SCAN relaxation, 127 runs (166 atoms): 460 to 5,782 s each on 16 vCPUs (AMD EPYC, Intel Xeon).", "HSE06 single point, 4 runs (166 atoms): 668 to 1,312 s each on 16 vCPUs (AMD EPYC, Intel Xeon)."]}